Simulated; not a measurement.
{"material": "amorphous Ge₁₉Sn₁₅Te₆₆", "family": "selector and phase-change alloys", "design": {"base": "Te", "second": "Sn", "second_percent": 15, "third": "Ge", "third_percent": 19, "fourth": null, "fourth_percent": 0}, "nominal_atomic_percent": {"Ge": 19.0, "Sn": 15.0, "Te": 66.0}, "method": "A learned potential (a NEP) cooled 6 melts of about 100 atoms (starting temperature 1200 K) at 0.7 K/ps, under 0.3 GPa, and another, PET-MAD, annealed them. r²SCAN+rVV10 then relaxed each glass's atoms and volume at 0 K. The melts were cooled under a load, which was chosen to bring six trial glasses near their measured densities. So fast a quench leaves more disorder than a real glass has, and the composition may really crystallise or unmix. The cells were relaxed in r²SCAN+rVV10 at one k-point, without spin, first by VASP and then more tightly by our DFT code, which moved a cell's atoms by up to 1.19 Å. The density, the neighbours, the spectrum and HSE06's levels are our DFT code's, of the cells as it left them. The moduli, the formation energy and any dielectric constant are VASP's, of the cells as VASP had left them. A cell counts as relaxed if no force is over 0.15 eV/Å. A learned potential proposes how the ions follow a strain or a field, and directions in which it slides are pinned. That can leave one cell's modulus a fifth too high. The moduli are Voigt's averages, an upper bound. Neighbours are counted within 0.4 Å of the sum of their covalent radii but not across four-membered rings, and their means are over the atoms. The mean bond length averages each kind of bond's median. The formation energy is from the elements' crystals and molecules, whose runs had their own cutoff and k-meshes, with no correction. The electrons' responses are plain r²SCAN's. The spectrum is our DFT code's, of independent electrons on a 2×2×2 mesh, with the empty bands raised by HSE06's shift. Tauc's line is fitted where α is 100,000 to 400,000 per cm. The index is at 1550 nm, from that spectrum alone. The index leaves out the defects' absorption, below the Tauc gap or under 0.25 eV in r²SCAN. A nearly gapless cell's index can be a fifth from the others'. The gap between a cell's HSE06 levels is left out where its gap at Γ in r²SCAN+rVV10 is under 0.25 eV, as such a cell may have a lower state with spin. In plain r²SCAN the gap of the one cell whose HSE06 gap is given is 0.28 eV at Γ, but 0.02 eV on the spectrum's mesh, so a gap at Γ can overstate a cell's band gap.", "check_against_measurements": {"summary": "Against measurements on chalcogenide films and glasses, this method's mean error, and its root-mean-square error in a change, were: density 3% low and 4% (32 cases, and 1 with no value); Young's modulus 14% low and 20% (32 cases); index 7% high and 11% (18 cases); dielectric constant κ 4% high and 24% (8 cases, and 2 with no value); Tauc gap 22% low and 29% (27 cases). Over amorphous materials of all sorts, they were 1% high and 2% for 50 bond lengths, and 1% high and 13% for 53 coordination numbers. Between like materials the Tauc gap did no better than predicting no change. There were too few cases to judge dielectric constant κ. No formation energy or thermal conductivity was compared. The check didn't have our DFT code's relaxation, spectra and levels, so the errors with those are untested.", "properties": {"density": {"bar": "met", "least_change_taken_as_resolved": "10%"}, "Young's modulus": {"bar": "missed, with an error in a change of 20%, against a bar of 13% and 44% for predicting no change", "least_change_taken_as_resolved": "22%"}, "refractive index": {"bar": "missed, with an error in a change of 11%, against a bar of 3.5% and 22% for predicting no change", "least_change_taken_as_resolved": "13%"}, "mean bond length": {"bar": "missed, with an error in a change of 2.7% among films, against a bar of 2% and 22% for predicting no change", "least_change_taken_as_resolved": "4%"}, "mean coordination number": {"bar": "missed, with an error in a change of 13% (15% among films), against a bar of 10% and 69% for predicting no change", "least_change_taken_as_resolved": "17%"}}, "failed": {"Tauc gap, between like materials": "an error in a change of 29%, against a bar of 9% and 24% for predicting no change"}}, "density_g_per_cm3": {"mean": 5.72, "standard_error": 0.027, "cells": 6}, "youngs_modulus_gpa": null, "refractive_index": {"mean": 4.695, "standard_error": 0.028, "cells": 6}, "mean_coordination": {"mean": 2.813, "standard_error": 0.026, "cells": 6}, "mean_bond_length_angstrom": {"mean": 2.811, "standard_error": 0.009, "cells": 6}, "formation_energy_ev_per_atom": {"mean": -0.013, "standard_error": 0.002, "cells": 6}, "reuss_lower_bound_on_youngs_modulus_gpa": null, "neighbours": {"Ge": {"Ge": {"number": 0.088, "median_distance_angstrom": 2.521}, "Sn": {"number": 0.035, "median_distance_angstrom": 2.821}, "Te": {"number": 3.526, "median_distance_angstrom": 2.651}}, "Sn": {"Ge": {"number": 0.044, "median_distance_angstrom": 2.821}, "Te": {"number": 3.356, "median_distance_angstrom": 3.007}}, "Te": {"Ge": {"number": 1.015, "median_distance_angstrom": 2.651}, "Sn": {"number": 0.763, "median_distance_angstrom": 3.007}, "Te": {"number": 0.662, "median_distance_angstrom": 2.861}}}, "each_cells_hse06_gap_between_levels_at_gamma_ev": [0.418, null, null, null, null, null], "hse06_shift_of_the_spectrum_ev": 0.216, "each_cells_refractive_index": [4.611, 4.812, 4.709, 4.675, 4.732, 4.695], "notes_on_the_results": {"why_null": "Values of youngs_modulus_gpa and reuss_lower_bound_on_youngs_modulus_gpa that aren't known to be sound are left out.", "remarks": ["Cell 1 gave no response to a field. As VASP had left it, its gap in r²SCAN is under 0.25 eV, which is too narrow for a finite field.", "Cell 2 gave no response to a field. As VASP had left it, its gap in r²SCAN is under 0.25 eV, which is too narrow for a finite field.", "Cell 3 gave no response to a field. As VASP had left it, its gap in r²SCAN is under 0.25 eV, which is too narrow for a finite field.", "Cell 4 gave no response to a field. As VASP had left it, its gap in r²SCAN is under 0.25 eV, which is too narrow for a finite field.", "HSE06's highest filled and lowest empty levels at Γ may be a defect's.", "HSE06's shift is how much further apart it puts the six levels on each side of the gap, on average, than r²SCAN does.", "No Tauc gap is given, since the fitted line ends below the cells' lowest transitions.", "The cells that have a spectrum have a mean density of 5.720 g/cm³.", "These cells' mean spectrum absorbs at the index's wavelength (α is about 100,000 cm⁻¹), so that figure is the real part."]}, "run_times": ["melt and quench on a learned NEP in LAMMPS, and an anneal on PET-MAD-S 1.6, 6 runs (100 atoms): 894 to 1,059 s each on 4 vCPUs (AMD EPYC).", "r²SCAN+rVV10 relaxation in our DFT code, 6 runs (100 atoms): 74 to 549 s each on 8 vCPUs (AMD EPYC, Intel Xeon).", "r²SCAN optical spectrum and HSE06 levels in our DFT code, 6 runs (100 atoms): 123 to 239 s each on 16 vCPUs (AMD EPYC, Intel Xeon)."]}